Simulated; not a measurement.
{"formula": "La4Ru", "space_group": "I4_1/amd", "property": "Bader charges", "method": {"name": "r²SCAN, with Bader's analysis of the density", "program": "our DFT code", "known_error": "In our tests on over 100 crystals, our DFT code's and VASP's mean charges of an element differed by 0.01 e in the median, and by about 0.3 e at most, in perchlorates, where our DFT code's match a calculation with all the electrons."}, "notes": ["A Bader charge is not an oxidation state: in a salt it's usually smaller, and in an alloy it also counts how the atoms share the space.", "Our own script averages the atoms' charges, and gives any maximum of the density on a bond between two like atoms of a non-metal or metalloid to those atoms.", "Electrons between the atoms, as in an electride, count as an atom's unless the density has a maximum there."], "values": {"mean_charges_e": {"La": 0.5, "Ru": -1.99}, "mean_basin_volumes_Å3": {"La": 35.6, "Ru": 30.8}}, "structure": {"origin_choice": 2, "cell": {"a": 8.872, "c": 8.799}, "sites": [["La", "16h", 0, 0.041, 0.2088], ["Ru", "4a", 0, 0.75, 0.125]], "relaxed_in": "r²SCAN", "starting_structure": "a calculated one from the Alexandria database"}, "ground_state": {"method": "r²SCAN", "program": "our DFT code", "energy_above_hull_meV_per_atom": 0, "magnetic_order": "none"}, "run_times": {"this_property": ["Our DFT code, r²SCAN single point with Bader charges (10 atoms, 256 k-points): 35 s on 4 vCPUs (AMD EPYC)."]}}